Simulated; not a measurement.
{"formula": "Zr3Sn2Se8", "space_group": "C2/m", "property": "point defect", "of": {"defect": "Se vacancy", "site": ["Se", "4i", 0.3835, 0, 0.5614]}, "method": {"name": "HSE06 supercell at one k-point, with the atoms held where r²SCAN+rVV10 left them after a search in PBEsol, and corrected for its size", "program": "VASP 6.6.1, with our DFT code for the band gap and the permittivities, and pydefect 0.10.1 for the correction", "known_error": "Seven anion vacancies' levels were 0.5 eV from measured ones on average."}, "notes": ["A shallow level's depth isn't the hybrid's own, since the model takes its mass and permittivity from the study in r²SCAN."], "caution": "Some of these results are doubtful; see the notes after them.", "values": {"host_band_gap_eV": 0.9, "stable_charges": [2, 1, 0], "further_charges_may_be_stable": true, "transition_levels": [{"charges": "+2/+1", "above_valence_band_eV": 0.9, "below_conduction_band_eV": 0.0, "kind": "shallow donor"}, {"charges": "+1/0", "above_valence_band_eV": 0.9, "below_conduction_band_eV": 0.0, "kind": "shallow donor"}]}, "structure": {"cell": {"a": 14.494, "b": 7.68, "c": 6.749, "beta": 107.25}, "sites": [["Zr", "2a", 0, 0, 0], ["Zr", "4h", 0, 0.2623, 0.5], ["Sn", "4i", 0.2513, 0, 0.8341], ["Se", "4i", 0.1093, 0, 0.3982], ["Se", "4i", 0.3835, 0, 0.5614], ["Se", "8j", 0.1119, 0.2426, 0.9013]], "relaxed_in": "r²SCAN+rVV10", "starting_structure": "a calculated one from the Alexandria database"}, "ground_state": {"method": "r²SCAN+rVV10", "program": "our DFT code", "energy_above_hull_meV_per_atom": 82, "magnetic_order": "none"}, "notes_on_the_results": {"notes": ["Charges from +2 to 0 were calculated, in a supercell of 52 atoms whose images lie 10.2 Å apart. There, at one mean-value k-point, away from Γ, VASP relaxed seven defect structures with PBEsol, and then, with r²SCAN+rVV10, the best at each charge that the defect held. A relaxation stops, often at its first step in the second functional, once it is predicted to gain under 4 meV more in the first or 8 meV in the second, and that gain is counted. One that runs out of steps may have up to 50 meV left. The size correction (after Kumagai and Oba) uses a static permittivity of 35 to 97 by axis. Of three sites it is on the one that is lowest at a charge of +2, by 0.19 and 0.71 eV in PBEsol. Its other charges were started only there, and on another site its levels may differ.", "VASP then ran HSE06 on two of the defect's structures and on the perfect cell, with the atoms held. Those are the states that were stable in r²SCAN or might become so, and the hybrid hasn't tested any other charge. The valence-band top is the perfect cell's highest level, moved by r²SCAN's step from its k-point to the true top, and the gap of 0.9 eV is HSE06's by our DFT code. These values leave out spin–orbit coupling, which hardly changes the ground state's gap.", "As the Fermi level rises through the gap, the defect's charge goes from +2 to +1, then 0. (+2/+1) is shallow: no deeper state of its electron was found, and a hydrogen-like model with a calculated band mass of 0.4 free-electron masses binds it by under 0.01 eV. (+1/0) is shallow: no deeper state of its electron was found, and a hydrogen-like model with a calculated band mass of 0.4 free-electron masses binds it by under 0.01 eV. No negative state was found to be stable in the gap.", "Counting from the valence-band top, the study from r²SCAN+rVV10's energies, in the same gap, has (+2/+1) shallow, under 0.01 eV from the conduction-band bottom by a hydrogen-like model; (+1/0) shallow, under 0.01 eV from the conduction-band bottom by a hydrogen-like model.", "At a charge of +2, its 2 nearest Zr (at first 2.60 Å away) move about 0.45 Å outwards, and its nearest Sn (at first 3.03 Å away) moves about 0.05 Å outwards.", "In HSE06 some of the charge is in a band at a charge of +1, so that state is left out.", "No run was made at a negative charge, since the search stops where PBEsol shows no level of the defect's own for more electrons, so such a state isn't ruled out.", "These further numbers aren't settled. A state at a charge of +1 isn't counted, since some of the charge is in a band. If it is counted, then by HSE06's own states, at +2 and +1, (+2/+1) lies 0.02 eV inside the conduction band. The energy of so spread an electron depends on the cell. At its one k-point, the perfect crystal's lowest empty level lies 0.22 eV above the conduction-band bottom, and the electron gains up to 0.09 eV by exchange with itself.", "The remaining notes are on the crystal's structure and ground state.", "At its size, the gap in r²SCAN+rVV10 is typically 20 to 40% too narrow, by our tests, and can be under half the real one."]}, "run_times": {"this_property": ["Our DFT code, r²SCAN single point, 2 runs (13 atoms): 13 s (30 k-points) and 20 s (120 k-points) on 4 vCPUs (Intel Xeon).", "Our DFT code, r²SCAN single point with band energies, 2 runs (13 atoms, 72 k-points): 12 s (bands at 37 k-points) and 16 s (bands at 117 k-points) on 16 vCPUs (AMD EPYC).", "Our DFT code, r²SCAN single point with band energies, 2 runs (13 atoms): 17 s (60 k-points, bands at 4 k-points) and 19 s (72 k-points, bands at 17 k-points) on 4 vCPUs.", "Our DFT code, HSE06 single point with band energies (13 atoms, 48 k-points, bands at 3 k-points): 7.1 min on 16 vCPUs (Intel Xeon).", "Our DFT code, r²SCAN DFPT Γ-point phonons, permittivity and Born charges with their ground state (13 atoms, 72 k-points, 252-point k-mesh for the density and further k-points of its own for the field's response): 5.4 min on 16 vCPUs (Intel Xeon).", "pydefect, finite-size charge corrections, 8 runs: 1 to 3 s each on 4 vCPUs (AMD EPYC), summing to 16 s.", "Its runs, timed or not, include those on the perfect crystal, and the semilocal search for the defect's structures."]}}